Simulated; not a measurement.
{"formula": "Ti3Mo2Au", "space_group": "P4/mmm", "property": "plasma frequency and Fermi velocity", "method": {"name": "r²SCAN", "program": "The DFT code and BoltzTraP2 26.3.1", "known_error": "In our tests on 28 metals, its plasma frequencies missed the measured ones by 13% in the median and were mostly too high, most of all in the magnets Fe and FeSn, at 1.7 and 2.6 times the measured."}, "notes": ["BoltzTraP2 interpolated the bands from 484 irreducible k-points. The sums over the Fermi surface are at 300 K, without spin–orbit coupling. The plasma frequency is Drude's, unscreened. All electrons are taken to have one mean free path λ, which isn't calculated. Correlations that make electrons heavier are left out."], "values": {"plasma_frequency_eV": 4.48, "rms_fermi_velocity_1e5_m_per_s": 3.67, "resistivity_times_mean_free_path_1e-16_ohm_m2": 9.6, "lowest_plasma_frequency_eV": 3.43, "highest_plasma_frequency_eV": 4.93, "resistivity_times_mean_free_path_along_best_axis_1e-16_ohm_m2": 8.02, "resistivity_times_mean_free_path_along_worst_axis_1e-16_ohm_m2": 15.8}, "structure": {"cell": {"a": 3.204, "c": 9.413}, "sites": [["Ti", "1a", 0, 0, 0], ["Ti", "2g", 0, 0, 0.3178], ["Mo", "2h", 0.5, 0.5, 0.1686], ["Au", "1d", 0.5, 0.5, 0.5]], "relaxed_in": "r²SCAN", "starting_structure": "a calculated one from the Alexandria database"}, "ground_state": {"method": "r²SCAN", "program": "dft", "energy_above_hull_meV_per_atom": 43, "magnetic_order": "none"}, "notes_on_the_results": {"notes": ["The plasma frequency is 4.93 eV in the ab plane and 3.43 along c, with a root mean square of 4.48. On their own k-mesh, these sums have 0.92 states per eV and atom at the Fermi level.", "The resistivity times λ is 8.02 × 10⁻¹⁶ Ω m² in the ab plane and 15.8 along c, with a harmonic mean of 9.60."]}, "run_times": {"this_property": ["r²SCAN single point with band energies, 4 runs (6 atoms, 432 k-points): from 8 s (bands at 198 k-points) to 21 s (bands at 320 k-points) on 4 vCPUs (AMD EPYC), summing to 60 s.", "r²SCAN single point with band energies (6 atoms, 432 k-points, bands at 484 k-points): 8 s on 16 vCPUs (AMD EPYC).", "BoltzTraP2, band interpolation and Boltzmann transport, 3 runs (6 atoms, 8 bands): from 4 s (84 irreducible k-points) to 5 s (484 irreducible k-points) on 4 vCPUs (AMD EPYC), summing to 14 s.", "Together these used 7.1 vCPU-minutes."]}}